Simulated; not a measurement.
{"formula": "SiN2", "space_group": "Pa-3", "property": "Seebeck coefficient against doping and temperature", "of": {"carriers": "holes"}, "method": {"name": "Boltzmann equation at a constant relaxation time, on r²SCAN's bands with spin–orbit coupling", "program": "The DFT code and BoltzTraP2 26.3.1"}, "notes": ["BoltzTraP2 interpolated the bands from 383 k-points that symmetry leaves distinct, and misses further points near the edges by about 3 meV.", "Each mass is that of one parabolic band with as many holes and the same conductivity or Seebeck coefficient.", "While one sign of carrier conducts, the coefficient depends on how the relaxation time changes with energy, and not on its length. The second set of values has scattering in proportion to the density of states, which in doped crystals missed measurements by more, nearly always falling short, and sometimes had the wrong sign.", "Doping only moves the Fermi level in the static crystal's bands, which is crude at 10²¹ per cm³. Phonon drag and polarons are left out, and whether the crystal can be so doped or so heated isn't calculated.", "The remaining notes are on the crystal's structure and ground state.", "The gap in r²SCAN is typically 20 to 30% too narrow, by our tests."], "caution": "Some of these results are doubtful; see the notes after them.", "values": {"net_doping_per_cm3": [1e+18, 1e+19, 1e+20, 1e+21], "seebeck_coefficient_microvolt_per_K": {"300 K": [663, 465, 268, 91], "600 K": [735, 537, 339, 149], "900 K": [777, 578, 380, 186]}, "seebeck_coefficient_with_scattering_by_density_of_states_microvolt_per_K": {"300 K": [627, 430, 239, 79], "600 K": [712, 514, 317, 132], "900 K": [755, 556, 359, 166]}, "conductivity_over_relaxation_time_1e18_per_ohm_m_s": {"300 K": [0.038, 0.38, 3.8, 36], "600 K": [0.036, 0.36, 3.6, 35], "900 K": [0.035, 0.35, 3.5, 34]}, "fermi_level_below_the_valence_band_top_eV": {"300 K": [-0.14, -0.08, -0.01, 0.09], "600 K": [-0.32, -0.2, -0.08, 0.07], "900 K": [-0.53, -0.35, -0.17, 0.04]}, "conductivity_mass_in_electron_masses": {"300 K": [0.74, 0.74, 0.74, 0.78], "600 K": [0.78, 0.78, 0.78, 0.8], "900 K": [0.8, 0.8, 0.81, 0.83]}, "seebeck_mass_in_electron_masses": {"300 K": [3.7, 3.7, 3.7, 3.2], "600 K": [3.3, 3.3, 3.2, 3.0], "900 K": [3.0, 3.0, 3.0, 2.8]}, "highest_power_factor_over_relaxation_time_1e10_W_per_m_K2_s": {"300 K": 36, "600 K": 78, "900 K": 120}, "doping_at_that_power_factor_per_cm3": {"300 K": 4e+20, "600 K": 9e+20, "900 K": 1e+21}, "seebeck_coefficient_at_that_power_factor_microvolt_per_K": {"300 K": 159, "600 K": 160, "900 K": 186}, "gap_of_these_bands_eV": 5.75}, "structure": {"cell": {"a": 4.44}, "sites": [["Si", "4a", 0, 0, 0], ["N", "8c", 0.4043, 0.4043, 0.4043]], "relaxed_in": "r²SCAN", "starting_structure": "a calculated one from the Open Quantum Materials Database"}, "ground_state": {"method": "r²SCAN", "program": "dft", "energy_above_hull_meV_per_atom": 375, "magnetic_order": "none"}, "notes_on_the_results": {"notes": ["The bands have a gap of 5.75 eV, against a gap of 5.75 eV without spin–orbit coupling.", "Within 0.3 eV of their top, the valence bands have maxima at a point near k = (0.31, 0, 0) (6 valleys) and at Γ (one valley, 0.03 eV lower). Here k is in the reciprocal axes of the conventional cell. Valleys with a barrier of under 15 meV between them count as one.", "The highest power factor is sought among the dopings of 10¹⁷ to 10²¹ per cm³ that give the coefficient the carriers' own sign, and leave the Fermi level within 0.5 eV of the gap. At 900 K it is still rising at one of those limits."], "on_the_method": {"known_error": "In our only tests with gaps over 1 eV in r²SCAN, on three oxides and TiCoSb, whose gaps reach 2.2 eV, it fell short of all 14 measured coefficients, typically by a third."}}, "run_times": {"this_property": ["r²SCAN+SOC single point with band energies, 3 runs (12 atoms, 5×5×5 k-mesh): from 7 s (bands at 35 k-points) to 15 s (bands at 222 k-points) on 16 vCPUs (AMD EPYC), summing to 31 s.", "BoltzTraP2, band interpolation and Boltzmann transport (12 atoms, 9 bands, 383 irreducible k-points): 9 s on 4 vCPUs (AMD EPYC).", "BoltzTraP2, band interpolation and search for valleys (12 atoms, 9 bands, 383 irreducible k-points): 5 s on 4 vCPUs (AMD EPYC).", "Together these used 9.2 vCPU-minutes."]}}